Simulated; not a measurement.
{"step": "Si–Si + H₂O → Si–OH + H–Si", "site": "a vacancy of O", "place": "0.0 Å into the Si from interface 1, Si(001) under SiO₂", "stack": "SiO₂ on Si(001)", "series": ["the reactions of one O vacancy (at O189, a vacancy of O) in a stack of SiO₂ on Si(001), by the reagent"], "model": "The clean cell has 258 atoms and is 12.2 × 12.2 Å in the plane. It repeats 18 Å of Si and 12 Å of amorphous SiO₂, with no vacuum. In the plane the Si has r²SCAN's lattice constant (a = 5.444 Å). The film is one small, fully bonded network of about 2.3 g/cm³, which stands in for the glass. The channel's atoms with one, two and three bonds to O number 2, 6 and 2 at interface 1, and 4, 5 and 2 at interface 2. The cell is one of 48 networks that were annealed by switching bonds under a model of springs, with six H atoms on chosen sorts of site. The learned potential PET-MAD relaxed the lowest, and r²SCAN chose among eight for a low energy, a clean gap, a small field in the channel and a usual density. The cell was aged until 47 anneals and pushes with PET-MAD proposed nothing that r²SCAN put 0.01 eV lower. r²SCAN then relaxed its atoms and its period. A real interface has many local structures, and this is only one.", "method": "Plane-wave PAW DFT in our DFT code, with waves that fade out about a cutoff of 510 eV and end at 561, the one k-point (¼, ¼, ¼) and 0.01 eV of Gaussian smearing. A model of springs sketched routes for this step, with its possible partners and the sides from which they meet. PET-MAD and another learned potential followed those, and proposed 7 routes. The meta-GGA r²SCAN took a single point at each one's top, and relaxed the ends of each, with all atoms free in a fixed lattice. It ran a climbing-image nudged elastic band of five inner images on 2 of them, and the one with about the lowest top is given, with a preference for the named bonds and for low ends. The screened hybrid HSE06 then relaxed that route's ends and band again. The values in the double range-separated hybrid HISS are single points on HSE06's structures. The values in r²SCAN+rVV10 and the GGA RPBE are single points on r²SCAN's structures. The periodic images of each stage's fitted dipole are removed by this study's own model of layered dielectrics. Every functional's start, top and end were solved with a search for lower electronic states. This is one step at one site of one model, and another mechanism can be lower. The energies have no vibrations, tunnelling or temperature.", "known_errors": "Against 10 measured activation energies of H₂'s reaction with dangling bonds and of the H's loss, with zero-point terms, HSE06 was 0.35 eV off on average (16% of their size). That missed our marks, but beat predicting no change between like cases. The others' mean misses were: HISS 0.36 eV (17%), r²SCAN 0.39 eV (18%). At the Si and Ge of a channel, its barriers counted from H₂ in the gas were on average 0.33 eV too low (21%), and its energies to free an H atom 0.48 eV too high (18%). Some of the measured barriers count from H₂ dissolved in the oxide, which could move that first error by 0.1 eV (6%) either way. Those are all in Si, SiGe, SiC or SiO₂, and no other material's, passivant's or step's energy was checked. In 162 cases drawn at random, a wider search from another seed found a top over 0.1 eV lower in r²SCAN for 11, by up to 1.05 eV (65% of its barrier). In 124 cases, VASP's r²SCAN barrier on the same structures differed by 0.01 eV on average (0.9%). A site alone was relaxed once from the clean stack's structure, with no search for lower forms. ", "notes": ["In HSE06 the step between the relaxed ends differs from its name, as Si166–O259 also breaks.", "In HSE06 and r²SCAN an atom over 5 Å away moves by over 0.4 Å between the ends, so the energies may include a change in the stack itself.", "In r²SCAN the program warned that an end may lie above its minimum, which would make the barrier from it too low.", "The two paths differ in whether Si166–O259 changes, so some of the functionals' spread may come from that."], "conventions": "The reaction energy is the end's less the start's. Each is this route's own local minimum, with the reactants or the products side by side, and their lowest form can lie well under it. Atoms keep their numbers in the clean stack, but for added ones and the site's own H, which follow those, and z runs across the layers. Each near atom is given in one periodic image, so a bond may cross the cell's edge. An IAO charge is an atom's charge in our DFT code's intrinsic atomic orbitals.", "bonds_in_HSE06": {"broken": ["Si121–Si158", "Si166–O259", "O259–H261"], "formed": ["Si121–H261", "Si158–O259"]}, "barrier_eV": {"HSE06": 2.11, "HISS": 2.23, "r²SCAN": 2.14, "r²SCAN+rVV10": 2.16, "RPBE": 2.06}, "reverse_barrier_eV": {"HSE06": 2.24, "HISS": 2.48, "r²SCAN": 2.31, "r²SCAN+rVV10": 2.29, "RPBE": 2.08}, "reaction_energy_eV": {"HSE06": -0.13, "HISS": -0.26, "r²SCAN": -0.17, "r²SCAN+rVV10": -0.14, "RPBE": -0.02}, "eV over the neutral site alone and H₂O in the gas": {"start": {"HSE06": 0.13, "HISS": 0.06, "r²SCAN": -0.09, "r²SCAN+rVV10": -0.3, "RPBE": 0.59}, "top": {"HSE06": 2.24, "HISS": 2.29, "r²SCAN": 2.05, "r²SCAN+rVV10": 1.85, "RPBE": 2.65}, "end": {"HSE06": 0.0, "HISS": -0.19, "r²SCAN": -0.26, "r²SCAN+rVV10": -0.44, "RPBE": 0.57}}, "agreement_of_the_functionals": {"spread_of_the_barrier": "0.17 eV, or 8% of HSE06's barrier", "all_give_the_reaction_energy_one_sign": true}, "paths": {"HSE06": {"distance_along_it_angstrom": [0.0, 1.73, 3.5, 5.46, 7.41, 9.83, 12.08], "uncorrected_energy_eV": [0.0, 0.07, -0.02, 0.16, 0.73, 2.12, -0.13], "lengths_angstrom": {"Si121–Si158": [2.38, 2.38, 2.38, 2.4, 2.42, 3.16, 3.26], "Si121–H261": [3.35, 3.45, 4.37, 3.89, 2.79, 1.91, 1.48], "Si158–O259": [3.66, 3.81, 3.55, 3.35, 2.63, 1.75, 1.64], "Si166–O259": [2.17, 2.38, 2.18, 2.56, 2.95, 3.6, 3.6], "O259–H261": [0.97, 0.96, 0.96, 0.96, 0.96, 1.04, 2.27]}}, "r²SCAN": {"distance_along_it_angstrom": [0.0, 1.85, 2.42, 2.79, 5.49, 9.39, 11.65], "uncorrected_energy_eV": [0.0, 0.1, 0.02, 0.03, 0.15, 2.15, -0.17], "lengths_angstrom": {"Si121–Si158": [2.38, 2.38, 2.38, 2.38, 2.4, 3.11, 3.27], "Si121–H261": [3.38, 3.62, 3.69, 3.55, 3.84, 1.91, 1.48], "Si158–O259": [3.7, 3.7, 3.82, 3.82, 3.28, 1.76, 1.64], "O259–H261": [0.97, 0.96, 0.96, 0.97, 0.96, 1.05, 2.28]}}}, "hydrogen's_vibrations_in_r²SCAN": {"moving_atoms_with_all_others_held": ["H261"], "harmonic_modes_per_cm": {"start": [644, 1216, 3490], "top": [354, 915, 2234], "end": [663, 988, 2218]}, "note": "The top's unstable mode needs atoms that are held here, so it isn't among these, and the top's zero-point term keeps a mode too many.", "zero_point_energy_to_add_eV": {"barrier": {"H": -0.114, "D": -0.081}, "reverse_barrier": {"H": -0.023, "D": -0.016}, "reaction_energy": {"H": -0.092, "D": -0.065}}}, "rates": {"about": "Estimates as (kT/h) exp(−barrier/kT), with any zero-point term above, and with no entropy or tunnelling. They are for atoms that already lie as at that end, so the supply of a reactant isn't in them. A barrier under 0.15 eV has none, nor has a path with no top between its ends, or an end that is held or that lies over a dip. The isotope ratio is from the harmonic partition functions of the modes above. An error of 0.1 eV is a factor of 18 at 125 °C, and of 6 at 400 °C.", "forward at 125 °C": {"log10_per_second": {"HSE06": -12.3, "HISS": -13.9, "r²SCAN": -12.7, "r²SCAN+rVV10": -13.0, "RPBE": -11.7}, "spread_in_decades": 2.2, "rate_over_that_with_D_for_every_moving_H": 2.4}, "forward at 400 °C": {"log10_per_second": {"HSE06": -1.8, "HISS": -2.7, "r²SCAN": -2.0, "r²SCAN+rVV10": -2.2, "RPBE": -1.4}, "spread_in_decades": 1.3, "rate_over_that_with_D_for_every_moving_H": 1.6}, "reverse at 125 °C": {"log10_per_second": {"HSE06": -15.1, "HISS": -18.2, "r²SCAN": -16.0, "r²SCAN+rVV10": -15.8, "RPBE": -13.1}, "spread_in_decades": 5.1, "rate_over_that_with_D_for_every_moving_H": 1.1}, "reverse at 400 °C": {"log10_per_second": {"HSE06": -3.5, "HISS": -5.2, "r²SCAN": -4.0, "r²SCAN+rVV10": -3.8, "RPBE": -2.3}, "spread_in_decades": 2.9, "rate_over_that_with_D_for_every_moving_H": 1.0}}, "electrons_in_HSE06": {"gap of Si, eV": 1.13, "start": {"iao_charges": {"O259": -0.71, "H260": 0.41, "H261": 0.39, "Si158": 1.43, "Si121": 0.5}}, "top": {"iao_charges": {"O259": -0.68, "H260": 0.41, "H261": 0.32, "Si158": 1.81, "Si121": 0.17}, "localised orbitals over the valence edge of Si": [{"eV": 0.1, "spin": "both", "filling": 1.0, "largest_shares": {"Si121": 0.29, "H261": 0.11, "Si114": 0.09, "O196": 0.05}}]}, "end": {"iao_charges": {"O259": -0.86, "H260": 0.4, "H261": -0.16, "Si158": 1.82, "Si121": 0.73}}}, "ends_in_HSE06": {"start": [{"atom": "O259", "bonds_angstrom": {"H260": 0.958, "H261": 0.968, "Si166": 2.168}, "bond_angles_degrees": [108.3, 119.4, 122.3]}, {"atom": "H260", "bonds_angstrom": {"O259": 0.958}}, {"atom": "H261", "bonds_angstrom": {"O259": 0.968}}, {"atom": "Si158", "bonds_angstrom": {"O197": 1.608, "O238": 1.618, "O225": 1.639, "Si121": 2.379}, "bond_angles_degrees": [103.1, 106.3, 107.5, 108.8, 114.7, 116.0]}, {"atom": "Si121", "bonds_angstrom": {"O196": 1.629, "Si114": 2.369, "Si158": 2.379, "Si119": 2.422}, "bond_angles_degrees": [101.1, 106.5, 106.7, 108.6, 111.7, 122.2]}], "end": [{"atom": "O259", "bonds_angstrom": {"H260": 0.966, "Si158": 1.638}, "bond_angles_degrees": [111.7]}, {"atom": "H260", "bonds_angstrom": {"O259": 0.966}}, {"atom": "H261", "bonds_angstrom": {"Si121": 1.477}}, {"atom": "Si158", "bonds_angstrom": {"O197": 1.595, "O225": 1.602, "O238": 1.619, "O259": 1.638}, "bond_angles_degrees": [99.0, 105.8, 106.2, 114.9, 115.2, 115.6]}, {"atom": "Si121", "bonds_angstrom": {"H261": 1.477, "O196": 1.639, "Si114": 2.335, "Si119": 2.347}, "bond_angles_degrees": [88.4, 106.9, 113.5, 114.2, 114.9, 116.3]}]}, "near_atoms_in_HSE06_angstrom": {"start": {"H261": [0.07, -0.53, 2.04], "O259": [0.57, -1.36, 2.12], "H260": [1.48, -1.14, 2.33], "Si121": [-0.94, -0.79, -1.15], "Si158": [-1.85, 0.78, 0.39], "O196": [-0.49, -1.99, -0.14], "O197": [-2.04, 2.27, -0.16], "Si114": [0.89, -0.26, -2.55], "O238": [-3.31, 0.16, 0.73], "O251": [2.25, 1.45, 1.85], "Si125": [2.8, 0.34, -1.27], "O225": [-1.03, 0.9, 1.81], "Si166": [0.15, -3.09, 0.87], "Si131": [2.67, 2.06, 0.36], "O183": [1.58, 3.16, -0.13], "H132": [3.26, -0.89, -0.57], "O207": [1.79, -3.14, 0.94], "O247": [-0.76, -3.49, 2.17], "Si130": [-2.34, 3.12, -1.51], "Si119": [-2.75, -1.47, -2.6], "Si153": [-4.0, -1.17, 1.33], "O222": [-2.9, -1.95, 2.18], "Si165": [-0.98, 1.68, 3.25], "O200": [-0.64, 0.5, 4.3], "Si149": [3.25, 1.1, 3.1], "O216": [-4.49, -2.17, 0.14], "O193": [2.55, -0.09, 3.96], "Si151": [-2.13, -3.16, 2.91], "Si129": [-4.8, -1.68, -1.39], "Si120": [-3.97, 2.15, -2.89], "Si109": [-3.34, 0.26, -4.11], "H141": [0.88, 2.71, 2.66], "Si155": [2.41, -1.04, 5.27], "O220": [2.41, -2.59, 4.91]}, "top, those over 0.1 Å from the start": {"H261": [0.0, 0.0, 0.0], "O259": [-0.07, 0.3, 1.0], "H260": [0.73, 0.72, 1.42], "Si121": [-0.93, -0.95, -1.37], "Si158": [-1.57, 1.18, 0.89], "O196": [-0.51, -2.24, -0.36], "O197": [-1.73, 2.2, -0.31], "Si114": [0.94, -0.44, -2.69], "O238": [-2.88, 0.28, 1.07], "O251": [2.23, 1.36, 1.74], "Si125": [2.84, 0.24, -1.36], "O225": [-1.14, 2.08, 2.13], "Si166": [0.06, -3.29, 0.7], "Si131": [2.73, 1.97, 0.27], "O183": [1.64, 3.06, -0.24], "H132": [3.33, -0.97, -0.64], "O207": [1.67, -3.11, 0.94], "O247": [-0.76, -3.28, 2.11], "Si130": [-2.21, 3.03, -1.61], "Si119": [-2.71, -1.57, -2.76], "Si153": [-3.84, -1.0, 1.38], "O222": [-3.01, -1.9, 2.39], "Si165": [-1.13, 2.12, 3.73], "O200": [-0.83, 0.66, 4.38], "O216": [-4.17, -1.99, 0.14], "Si129": [-4.66, -1.65, -1.39], "Si120": [-3.9, 2.08, -2.93], "Si109": [-3.29, 0.21, -4.19], "H141": [0.27, 3.89, 3.77]}, "end, those over 0.1 Å from the start": {"H261": [-1.65, 0.18, -1.12], "O259": [-0.06, 0.38, 0.48], "H260": [0.62, 0.5, 1.16], "Si121": [-0.92, -1.04, -1.48], "Si158": [-1.44, 1.17, 0.85], "O196": [-0.61, -2.09, -0.26], "O197": [-1.87, 2.31, -0.18], "Si114": [0.98, -0.38, -2.67], "O238": [-2.75, 0.23, 1.04], "O251": [2.27, 1.37, 1.77], "O225": [-0.95, 1.94, 2.16], "Si166": [0.03, -3.21, 0.71], "O207": [1.65, -3.06, 0.9], "O247": [-0.76, -3.26, 2.13], "Si130": [-2.26, 3.06, -1.55], "Si119": [-2.75, -1.67, -2.81], "Si153": [-3.77, -0.97, 1.38], "O222": [-3.03, -1.91, 2.42], "Si165": [-1.03, 2.06, 3.75], "O200": [-0.83, 0.6, 4.43], "O216": [-4.13, -1.97, 0.14], "Si129": [-4.66, -1.66, -1.38], "Si120": [-3.9, 2.09, -2.91], "H141": [0.47, 3.73, 3.78]}}, "other_routes_in_r²SCAN": ["Its top lies 0.14 eV under the given one's, and in it Si131–O259 also breaks."], "run_times": ["r²SCAN relaxation in our DFT code (258 atoms): 66 s on 16 vCPUs (AMD EPYC).", "r²SCAN single point with a search for lower states in our DFT code, 5 runs (257 to 260 atoms): 109 to 252 s each on 16 vCPUs (AMD EPYC, Intel Xeon).", "sketches of the reaction's routes from a model of springs: 3 s on 2 vCPUs (AMD EPYC).", "searches for saddles and their ends with a learned potential, and not DFT (260 atoms): 126 s on one shared H100.", "r²SCAN single point in our DFT code, 7 runs (260 atoms): 31 to 90 s each on 16 vCPUs (AMD EPYC, AMD EPYC 9755, Intel Xeon).", "r²SCAN relaxation of a reaction's end in our DFT code, 15 runs (257 to 260 atoms): 92 to 447 s each on 16 vCPUs (AMD EPYC, AMD EPYC 9755, AMD EPYC 9R45, Intel Xeon, Intel Xeon 6975P-C).", "search of the reaction's routes with the learned potential PET-MAD (260 atoms): 893 s on 16 vCPUs (AMD EPYC).", "r²SCAN elastic band in our DFT code, 2 runs (260 atoms): 1,357 to 2,584 s each on 16 vCPUs (AMD EPYC, Intel Xeon).", "HSE06 relaxation in our DFT code (258 atoms): 20 s on one H100.", "HSE06 single point with a search for lower states in our DFT code (258 atoms): 34 s on one H200.", "HSE06 relaxation of a reaction's end in our DFT code, 2 runs (260 atoms): 547 to 833 s each on 16 vCPUs (AMD EPYC 9755, Intel Xeon).", "HSE06 elastic band in our DFT code (260 atoms): 5,283 s on 32 vCPUs (Intel Xeon).", "HSE06 single point with a search for lower states in our DFT code, 4 runs (257 to 260 atoms): 34 to 35 s each on one H100.", "HSE06 relaxation of a reaction's end in our DFT code (257 atoms): 19 s on one H100.", "HISS single point with a search for lower states in our DFT code, 4 runs (257 to 260 atoms): 49 to 73 s each on one H100.", "HISS single point with a search for lower states in our DFT code (258 atoms): 60 s on one H200.", "RPBE single point with a search for lower states in our DFT code, 5 runs (257 to 260 atoms): 65 to 224 s each on 16 vCPUs (AMD EPYC, Intel Xeon).", "r²SCAN+rVV10 single point with a search for lower states in our DFT code, 5 runs (257 to 260 atoms): 100 to 264 s each on 16 vCPUs (AMD EPYC, Intel Xeon).", "r²SCAN displacements of hydrogen in our DFT code, 3 runs (260 atoms): 154 to 406 s each on 16 vCPUs (AMD EPYC, Intel Xeon)."]}